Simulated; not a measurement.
{"formula": "CaTeSe2", "space_group": "P4/mmm", "property": "plasma frequency and Fermi velocity", "method": {"name": "r²SCAN+rVV10", "program": "Our DFT code and BoltzTraP2 26.3.1", "known_error": "In our tests on 28 metals, its plasma frequencies missed the measured ones by 13% in the median and were mostly too high, most of all in the magnets Fe and FeSn, at 1.7 and 2.6 times the measured."}, "notes": ["BoltzTraP2 interpolated the bands from 189 irreducible k-points. The sums over the Fermi surface are at 300 K, without spin–orbit coupling. The plasma frequency is Drude's, unscreened. All electrons are taken to have one mean free path λ, which isn't calculated. Correlations that make electrons heavier are left out."], "structure": {"cell": {"a": 4.212, "c": 6.015}, "sites": [["Ca", "1a", 0, 0, 0], ["Te", "1d", 0.5, 0.5, 0.5], ["Se", "1b", 0, 0, 0.5], ["Se", "1c", 0.5, 0.5, 0]], "relaxed_in": "r²SCAN+rVV10", "starting_structure": "a calculated one from the Alexandria database"}, "values": {"plasma_frequency_eV": 7.79, "rms_fermi_velocity_1e5_m_per_s": 15.1, "resistivity_times_mean_free_path_1e-16_ohm_m2": 12.3, "lowest_plasma_frequency_eV": 7.6, "highest_plasma_frequency_eV": 7.88, "resistivity_times_mean_free_path_along_best_axis_1e-16_ohm_m2": 12.3, "resistivity_times_mean_free_path_along_worst_axis_1e-16_ohm_m2": 12.4}, "ground_state": {"method": "r²SCAN+rVV10", "program": "our DFT code", "energy_above_hull_meV_per_atom": 99, "magnetic_order": "none"}, "repeats": [{"of": "a sum over the Fermi surface", "report": ["Fermi surface at 300 K, on the structure that our DFT code relaxed, by BoltzTraP2 on VASP's bands in r²SCAN+rVV10 without spin–orbit coupling.", "The plasma frequency is 7.96 eV in the ab plane and 7.78 along c, with a root mean square of 7.90. The root-mean-square velocity is 15.5 × 10⁵ m/s. On its own k-mesh and at 300 K, this sum has 0.26 states per eV and atom at the Fermi level.", "With one mean free path for all electrons, the resistivity times that path is 12.3 × 10⁻¹⁶ Ω m² in the ab plane and 12.2 along c, with a harmonic mean of 12.3.", "Each run chooses its own uniform k-mesh, which here has 5,120 points, so part of any difference from another run may be the mesh's."], "run_times": {"this_calculation": ["BoltzTraP2, band interpolation and Boltzmann transport, 3 runs (4 atoms, 3 bands): from 6 s (75 irreducible k-points) to 7 s (450 irreducible k-points) on 4 vCPUs (AMD EPYC), summing to 19 s."]}}], "notes_on_the_results": {"notes": ["The plasma frequency is 7.88 eV in the ab plane and 7.60 along c, with a root mean square of 7.79. On their own k-mesh, these sums have 0.27 states per eV and atom at the Fermi level.", "The resistivity times λ is 12.3 × 10⁻¹⁶ Ω m² in the ab plane and 12.4 along c, with a harmonic mean of 12.3."]}, "run_times": {"this_property": ["Our DFT code, r²SCAN+rVV10 single point with band energies, 3 runs (4 atoms, 392 k-points): from 8 s (bands at 75 k-points) to 21 s (bands at 320 k-points) on 4 vCPUs (Intel Xeon), summing to 42 s.", "BoltzTraP2, band interpolation and Boltzmann transport, 2 runs (4 atoms, 3 bands): 5 s (75 irreducible k-points) and 6 s (189 irreducible k-points) on 4 vCPUs (AMD EPYC).", "Together these used 3.5 vCPU-minutes."]}}